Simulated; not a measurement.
{"formula": "(VO)2P2O7", "space_group": "Pbcn", "property": "electric field gradients and quadrupole couplings", "method": {"name": "r²SCAN+U (U = 1 eV on V)", "program": "dft", "known_error": "In our tests on 74 crystals, none a known magnet or with a U, 83 quadrupole couplings lay typically 10% from the measured ones, but small ones can be far off, and in four salts with nearly degenerate d orbitals Fe's Mössbauer splittings were mostly 1.6 to 3 times too large."}, "notes": ["The gradients are for atoms at rest. Vzz is the tensor's principal value of largest size. A coupling is the size of eQVzz/h, for the isotope's tabulated quadrupole moment Q (Stone, IAEA, INDC(NDS)-0833, 2021). A site's number counts its element's sites in the structure's order.", "The gradients are those of the magnetic state, whose order, uneven filling of the orbitals or slight distortion can give a site a gradient or an asymmetry that the structure's symmetry forbids. Where it makes a site's atoms differ, the largest is given. An NQR line leaves out the hyperfine field of that order, which would split it.", "The remaining notes are on the crystal's structure and ground state.", "The measured crystal that matches it was made under high pressure, and may be only metastable at normal pressure.", "r²SCAN+U can choose the wrong magnetic order, or give one to a crystal that really has none.", "A U can give moments to a compound with one d electron that really has none, as it does the metal SrVO₃, and VO₂, whose ions really pair."], "caution": "The crystal's structure or ground state is in some doubt; see the notes after the results.", "values": {"sites": {"V": {"Vzz_1e21_V_per_m2": 1.61, "asymmetry": 0.62, "Vzz_axis": "at 15° to its shortest bond (to O)", "isotope": "51V", "quadrupole_coupling_size_MHz": 2.02, "highest_NQR_line_MHz": 0.416}, "P": {"Vzz_1e21_V_per_m2": 5.59, "asymmetry": 0.44}, "O1": {"Vzz_1e21_V_per_m2": 15.1, "asymmetry": 0.17, "isotope": "17O", "quadrupole_coupling_size_MHz": 9.36, "highest_NQR_line_MHz": 2.79}, "O2": {"Vzz_1e21_V_per_m2": 9.6, "asymmetry": 0.75, "isotope": "17O", "quadrupole_coupling_size_MHz": 5.94, "highest_NQR_line_MHz": 1.64}, "O3": {"Vzz_1e21_V_per_m2": 10.4, "asymmetry": 0.25, "isotope": "17O", "quadrupole_coupling_size_MHz": 6.46, "highest_NQR_line_MHz": 1.91}, "O4": {"Vzz_1e21_V_per_m2": 10.2, "asymmetry": 0.31, "isotope": "17O", "quadrupole_coupling_size_MHz": 6.32, "highest_NQR_line_MHz": 1.86}, "O5": {"Vzz_1e21_V_per_m2": -0.98, "asymmetry": 0.52, "isotope": "17O", "quadrupole_coupling_size_MHz": 0.604, "highest_NQR_line_MHz": 0.173}}}, "structure": {"cell": {"a": 8.396, "b": 9.525, "c": 7.448}, "sites": [["V", "8d", 0.1905, 0.0036, 0.0352], ["P", "8d", -0.0023, 0.2993, 0.543], ["O", "4c", 0, 0.6625, 0.25], ["O", "8d", 0.0001, 0.1368, 0.5282], ["O", "8d", 0.1554, 0.3524, 0.0358], ["O", "8d", 0.1446, 0.3641, 0.4626], ["O", "8d", 0.1808, 0.0316, 0.2489]], "relaxed_in": "r²SCAN+U (U = 1 eV on V)", "starting_structure": "a measured one from the Crystallography Open Database"}, "ground_state": {"method": "r²SCAN+U", "program": "dft", "energy_above_hull_meV_per_atom": 7, "magnetic_order": "antiferromagnetic"}, "notes_on_the_results": {"notes": ["By Löwdin's projections, V's d orbitals hold 3.17 electrons, and dxy + dx²−y² − (dxz + dyz)/2 − dz² is +0.29, with z along the axis of Vzz. These counts move charge from anions to cations, so they compare only between sites with like neighbours, and to about 0.03 electron. A positive imbalance makes Vzz more positive, but uneven p orbitals, which aren't counted, often outweigh it.", "The remaining notes are on the crystal's structure and ground state.", "The electrons with a U may settle in several states, and this is the lowest that a search found in this cell."]}, "run_times": {"this_property": ["r²SCAN+U single point with electric field gradients (52 atoms, 72 k-points, spin-polarised): 1.9 min on 16 vCPUs (AMD EPYC).", "r²SCAN+U single point (52 atoms, 72 k-points, spin-polarised): 2.4 min on 16 vCPUs (AMD EPYC).", "Together these used 69 vCPU-minutes."]}}